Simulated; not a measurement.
{"formula": "CoF2", "space_group": "Fm-3m", "property": "altermagnetism and spin splitting", "method": {"name": "r²SCAN+U (U = 2.3 eV on Co)", "program": "dft", "known_error": "Its classing of a given order agreed with a second analysis for all 137 antiferromagnets in our tests, so it is as sure as the calculated order and structure."}, "notes": ["The remaining notes are on the crystal's structure and ground state.", "In our tests on five chlorides and bromides, the gap in r²SCAN with a U was up to 1.5 eV too narrow. We have tested no fluoride, whose gap may be several eV too narrow.", "r²SCAN+U can choose the wrong magnetic order, or give one to a crystal that really has none."], "caution": "The crystal's structure or ground state is in some doubt; see the notes after the results.", "values": {"is_altermagnet": false, "largest_spin_moment_within_a_sphere_μB": 2.71}, "measured": ["Measured on CoF2 (P42/mnm): ordered moment 2.57 μB (for Co, at a low temperature).", "Measured on CoF2 (rutile, P42/mnm): ordered moment 2.57 μB (powder, for Co, neutron diffraction)."], "structure": {"cell": {"a": 4.982}, "sites": [["Co", "4a", 0, 0, 0], ["F", "8c", 0.25, 0.25, 0.25]], "relaxed_in": "r²SCAN+U (U = 2.3 eV on Co)", "starting_structure": "a calculated one from the Materials Cloud three-dimensional crystals database, as copied in the data set Massive Atomic Diversity"}, "ground_state": {"method": "r²SCAN+U", "program": "dft", "energy_above_hull_meV_per_atom": 36, "magnetic_order": "antiferromagnetic"}, "notes_on_the_results": {"notes": ["In the calculated order, spins are opposed in 2/3 of the Co–Co pairs at 3.52 Å and in 1/3 at 4.98 Å. The real crystal's pattern can be another.", "It isn't an altermagnet, since a translation takes one spin's atoms to the other's, which makes the two spins' bands the same at every k-point. None of the orders that were searched is one.", "The remaining notes are on the crystal's structure and ground state.", "The crystal lies 36 meV per atom above another structure of this formula, a measured one (COD 2103614) in space group P4_2/mnm."]}}